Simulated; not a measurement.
{"material": "amorphous Y₂Zr₂O₇ on Si₃Ge", "family": "amorphous insulators on silicon, germanium and other cubic channels", "design": {"channel": "Si3Ge", "host": "Zr", "guest": "Y", "share": 0.5, "nitrogen": 0}, "what": "one cell of amorphous Y₂Zr₂O₇", "formula": "Y18Zr18O63", "method": "Quenched from the melt with the learned potential PET-MAD, which also gave the vibrations, and relaxed with its cell in r²SCAN (our DFT code). The gap with vibrations is from one snapshot, so its difference from the gap at rest is noisy. A gap is at Γ. It passes over one filled level for every 20 anions, and up to as many empty ones that are spread over fewer than ten atoms. The optical permittivity is from r²SCAN in VASP.", "check_against_measurements": {"summary": "This method failed its check, against internal photoemission from one group on 12 channels and photoemission from seven groups on silicon. Between channels, a change in the insulator's conduction edge over the channel's valence edge was 0.68 eV off (root mean square), where 0.5 was allowed and predicting no change gives 0.70. A change of insulator was 0.69 eV off for electrons, against 0.64, and 0.87 for holes, against 0.92. Without silica, both were about twice as far off as predicting no change. Against internal photoemission, the conduction edges of insulators other than silica lay 0.5 eV too low on silicon, on average, and 0.5 eV too high on germanium. Barriers for holes were 0.7 eV too high on average, and Al₂O₃'s and HfO₂'s on silicon 0.9 to 2.3 eV too high. Nine of the alloy channels weren't compared, SiGe among them. The channel's gap, which the barrier for electrons subtracts, is unchecked, as are the density, the permittivity and the bonds.", "properties": {}}, "caveats": ["By our own rule, a cell is partly crystallised if its cations' strongest Bragg peak is over half a perfect crystal's. Glassy ones have 0.15 to 0.4 of it, and some lie between.", "The hybrid's gaps of these glasses can miss those of real films by about 2 eV either way. Silica's is 9.9 eV against a measured 8.9 (Afanas'ev and Stesmans, 2000)."], "quench_ps": 13.8, "partly_crystallised": false, "density_g_cm3": 5.339, "optical_permittivity_zz": 4.211, "gap_ev": {"r2scan": 4.291, "hse06": 5.362, "dielectric_dependent_pbe0": 6.005, "dielectric_dependent_pbe0_with_vibrations": 5.634}, "cations": {"Y": {"anions_around": 6.611, "median_bond_angstrom": 2.309}, "Zr": {"anions_around": 6.389, "median_bond_angstrom": 2.127}}, "largest_force_left_ev_angstrom": 0.066, "structure_from_learned_potential": {"lattice_angstrom": [[10.983, 0.0, 0.0], [0.0, 10.983, 0.0], [0.0, 0.0, 10.983]], "sites_fractional": [["O", 0.2292, 0.5896, 0.9727], ["Zr", 0.2699, 0.2206, 0.979], ["O", 0.5381, 0.7481, 0.0399], ["O", 0.2161, 0.3398, 0.1168], ["Zr", 0.8805, 0.4438, 0.5421], ["Zr", 0.999, 0.0142, 0.8587], ["O", 0.9795, 0.6427, 0.2101], ["Zr", 0.1061, 0.5245, 0.1219], ["O", 0.5047, 0.5566, 0.6038], ["O", 0.0109, 0.6426, 0.9768], ["Y", 0.6715, 0.2545, 0.3705], ["O", 0.3262, 0.5774, 0.4662], ["O", 0.7792, 0.9097, 0.0925], ["O", 0.0072, 0.6325, 0.7401], ["O", 0.1406, 0.7145, 0.4072], ["Y", 0.149, 0.986, 0.1592], ["Y", 0.7092, 0.9712, 0.8973], ["Y", 0.1438, 0.5928, 0.5713], ["O", 0.77, 0.6552, 0.0736], ["Y", 0.3293, 0.4854, 0.8348], ["O", 0.5447, 0.0733, 0.5504], ["O", 0.4909, 0.3358, 0.6745], ["Zr", 0.9643, 0.7656, 0.3721], ["Y", 0.9609, 0.2442, 0.089], ["O", 0.0918, 0.9327, 0.7306], ["O", 0.3131, 0.8157, 0.941], ["O", 0.7941, 0.8552, 0.3522], ["O", 0.7216, 0.3851, 0.874], ["O", 0.4339, 0.3001, 0.999], ["Zr", 0.4803, 0.1539, 0.7003], ["Zr", 0.9197, 0.7848, 0.0615], ["O", 0.8734, 0.8492, 0.8722], ["Y", 0.4105, 0.3951, 0.1975], ["O", 0.94, 0.6301, 0.5079], ["O", 0.2535, 0.4341, 0.6484], ["O", 0.2057, 0.3194, 0.8408], ["O", 0.6548, 0.4355, 0.1129], ["O", 0.9327, 0.3977, 0.736], ["O", 0.6251, 0.1611, 0.8176], ["Zr", 0.3153, 0.7308, 0.3634], ["Zr", 0.6333, 0.4654, 0.7124], ["Y", 0.6528, 0.785, 0.2076], ["Y", 0.2153, 0.0058, 0.5138], ["O", 0.4915, 0.6781, 0.2973], ["O", 0.4466, 0.5362, 0.0603], ["O", 0.3605, 0.0985, 0.8362], ["Zr", 0.3888, 0.4115, 0.5198], ["O", 0.2973, 0.1821, 0.6138], ["Y", 0.1386, 0.7487, 0.8519], ["Zr", 0.1406, 0.2781, 0.6614], ["O", 0.3394, 0.8431, 0.514], ["O", 0.5603, 0.0311, 0.0362], ["O", 0.3087, 0.3409, 0.3726], ["O", 0.2716, 0.6643, 0.7248], ["O", 0.0221, 0.1264, 0.2362], ["O", 0.7339, 0.6278, 0.3234], ["O", 0.5428, 0.422, 0.4003], ["Zr", 0.9077, 0.5227, 0.8688], ["Y", 0.6315, 0.2403, 0.037], ["O", 0.5176, 0.5568, 0.8324], ["O", 0.7436, 0.3189, 0.6223], ["O", 0.2547, 0.5943, 0.2109], ["Y", 0.444, 0.7489, 0.6677], ["O", 0.7951, 0.8892, 0.591], ["O", 0.9451, 0.4292, 0.0212], ["O", 0.8136, 0.3903, 0.3875], ["O", 0.0935, 0.1251, 0.9899], ["Y", 0.8382, 0.7258, 0.6765], ["Zr", 0.8137, 0.2383, 0.7843], ["O", 0.2553, 0.0681, 0.331], ["O", 0.3176, 0.0584, 0.071], ["O", 0.9897, 0.8752, 0.2139], ["O", 0.8309, 0.1561, 0.9594], ["O", 0.0193, 0.3991, 0.2357], ["Zr", 0.6181, 0.5734, 0.9921], ["O", 0.7754, 0.2133, 0.1954], ["Y", 0.4335, 0.0507, 0.235], ["O", 0.7791, 0.0924, 0.4363], ["Zr", 0.3569, 0.6943, 0.0794], ["O", 0.5834, 0.9496, 0.3075], ["O", 0.0691, 0.8872, 0.9914], ["O", 0.5862, 0.7709, 0.5243], ["O", 0.8294, 0.0515, 0.7535], ["O", 0.5221, 0.2258, 0.2305], ["Zr", 0.5962, 0.6021, 0.4346], ["Y", 0.1273, 0.2664, 0.3464], ["Zr", 0.6573, 0.9379, 0.4794], ["Y", 0.9245, 0.0435, 0.5722], ["O", 0.7496, 0.6096, 0.8228], ["Y", 0.845, 0.0248, 0.2522], ["O", 0.3138, 0.8392, 0.2053], ["O", 0.0295, 0.9175, 0.4623], ["O", 0.0797, 0.1626, 0.5162], ["O", 0.5316, 0.9, 0.7949], ["O", 0.0625, 0.4, 0.5214], ["Y", 0.8276, 0.4947, 0.21], ["O", 0.0051, 0.1779, 0.7479], ["Zr", 0.4238, 0.9605, 0.9356], ["O", 0.735, 0.5609, 0.5873]]}, "structure_after_r2scan": {"lattice_angstrom": [[11.005, 0.011, -0.303], [0.011, 10.96, -0.005], [-0.303, -0.005, 10.968]], "sites_fractional": [["O", 0.2305, 0.5818, 0.9731], ["Zr", 0.2656, 0.2151, 0.9823], ["O", 0.5211, 0.7743, 0.0371], ["O", 0.2142, 0.3197, 0.1348], ["Zr", 0.8821, 0.4459, 0.5341], ["Zr", 0.0005, 0.0033, 0.8695], ["O", 0.9796, 0.6438, 0.1995], ["Zr", 0.0942, 0.5266, 0.111], ["O", 0.5075, 0.5726, 0.6244], ["O", 0.9928, 0.6379, 0.9679], ["Y", 0.6559, 0.2565, 0.4189], ["O", 0.3195, 0.5783, 0.4723], ["O", 0.7744, 0.9144, 0.0899], ["O", 0.9895, 0.6239, 0.7249], ["O", 0.1343, 0.719, 0.4162], ["Y", 0.1467, 0.984, 0.1651], ["Y", 0.7021, 0.9822, 0.9067], ["Y", 0.1379, 0.5867, 0.5655], ["O", 0.7572, 0.6746, 0.0987], ["Y", 0.3271, 0.4717, 0.8349], ["O", 0.555, 0.0967, 0.5462], ["O", 0.4907, 0.3346, 0.6807], ["Zr", 0.9572, 0.7828, 0.3878], ["Y", 0.9545, 0.2441, 0.0689], ["O", 0.0737, 0.9126, 0.7341], ["O", 0.3033, 0.814, 0.9351], ["O", 0.7841, 0.8718, 0.3421], ["O", 0.765, 0.3697, 0.8507], ["O", 0.4172, 0.3218, 0.0088], ["Zr", 0.478, 0.1483, 0.7056], ["Zr", 0.9104, 0.7831, 0.0662], ["O", 0.8573, 0.8564, 0.8684], ["Y", 0.3923, 0.4023, 0.2059], ["O", 0.9408, 0.6052, 0.4697], ["O", 0.2503, 0.4272, 0.648], ["O", 0.2034, 0.308, 0.8366], ["O", 0.6894, 0.4409, 0.0869], ["O", 0.9517, 0.376, 0.7086], ["O", 0.6273, 0.1695, 0.8327], ["Zr", 0.3037, 0.7274, 0.3644], ["Zr", 0.6369, 0.4616, 0.7235], ["Y", 0.6407, 0.7987, 0.2196], ["Y", 0.2367, 0.0187, 0.4984], ["O", 0.4899, 0.7055, 0.3343], ["O", 0.472, 0.5577, 0.1062], ["O", 0.3688, 0.1068, 0.8538], ["Zr", 0.3893, 0.4176, 0.5279], ["O", 0.3027, 0.171, 0.6251], ["Y", 0.1298, 0.7387, 0.847], ["Zr", 0.1292, 0.2767, 0.6557], ["O", 0.3447, 0.8452, 0.5142], ["O", 0.5569, 0.0397, 0.0508], ["O", 0.312, 0.3373, 0.3833], ["O", 0.2666, 0.6608, 0.7252], ["O", 0.0212, 0.1326, 0.2249], ["O", 0.7225, 0.6373, 0.3379], ["O", 0.5439, 0.4384, 0.4235], ["Zr", 0.9133, 0.5008, 0.8487], ["Y", 0.6162, 0.2522, 0.0386], ["O", 0.5207, 0.5172, 0.8571], ["O", 0.7291, 0.3179, 0.6103], ["O", 0.2551, 0.5843, 0.212], ["Y", 0.4348, 0.7609, 0.6725], ["O", 0.8665, 0.8464, 0.5474], ["O", 0.0087, 0.4093, 0.975], ["O", 0.8054, 0.3775, 0.383], ["O", 0.0967, 0.1178, 0.9897], ["Y", 0.8141, 0.7404, 0.6962], ["Zr", 0.8108, 0.2135, 0.7518], ["O", 0.2644, 0.0793, 0.3202], ["O", 0.3164, 0.0506, 0.0756], ["O", 0.9821, 0.8759, 0.2162], ["O", 0.8564, 0.1178, 0.918], ["O", 0.0022, 0.4009, 0.2136], ["Zr", 0.6197, 0.5879, 0.0026], ["O", 0.7797, 0.1983, 0.1439], ["Y", 0.4431, 0.0698, 0.2377], ["O", 0.7917, 0.0975, 0.4363], ["Zr", 0.349, 0.6957, 0.0805], ["O", 0.5719, 0.9574, 0.3352], ["O", 0.0659, 0.8756, 0.996], ["O", 0.624, 0.7868, 0.5728], ["O", 0.7762, 0.0371, 0.6816], ["O", 0.531, 0.2453, 0.2403], ["Zr", 0.5999, 0.6184, 0.4585], ["Y", 0.1246, 0.2737, 0.3345], ["Zr", 0.6802, 0.9533, 0.4932], ["Y", 0.954, 0.025, 0.5737], ["O", 0.7431, 0.6021, 0.8416], ["Y", 0.8453, 0.0377, 0.2465], ["O", 0.2959, 0.8285, 0.2029], ["O", 0.0567, 0.9346, 0.4378], ["O", 0.0901, 0.1626, 0.5103], ["O", 0.5167, 0.9209, 0.7925], ["O", 0.0633, 0.3946, 0.5062], ["Y", 0.8253, 0.5102, 0.2307], ["O", 0.9966, 0.1516, 0.7329], ["Zr", 0.4207, 0.9552, 0.9483], ["O", 0.7443, 0.5583, 0.6042]]}, "run_times": ["r²SCAN and HSE06 on the channel's crystal in our DFT code (8 atoms): 120 s on 16 vCPUs (Intel Xeon).", "melt, quench and vibrations of the glass with PET-MAD, 6 runs (99 atoms): 1,968 to 2,516 s each on 4 vCPUs (AMD EPYC).", "r²SCAN relaxation of the glass in our DFT code, 6 runs (99 atoms): 97 to 996 s each on 16 vCPUs (AMD EPYC, Intel Xeon).", "levels of the glass in our DFT code, once with HSE06 and twice with dielectric-dependent PBE0, 6 runs (99 atoms): 216 to 471 s each on 16 vCPUs (AMD EPYC, Intel Xeon).", "melt and quench of the insulator on the channel with PET-MAD, 10 runs (214 atoms): 578 to 1,156 s each on 16 vCPUs (AMD EPYC, Intel Xeon).", "r²SCAN relaxation of the stack in our DFT code, 10 runs (214 atoms): 105 to 393 s each on 16 vCPUs (AMD EPYC, Intel Xeon)."]}